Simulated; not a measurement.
{"formula": "Cs2KMnF6", "space_group": "I4/mmm", "property": "the elastic constants, and the bulk, shear and Young's moduli, in HSE06", "method": {"name": "small strains in HSE06, starting from the crystal as relaxed in HSE06", "program": "dft", "run_in": "HSE06", "as_run": ["The DFT code strained the relaxed crystal in HSE06. Its stresses aren't corrected for its coarse k-mesh, since we make no such correction for a magnetic insulator."], "by_quantity": ["elastic constant C₁₁, elastic constant C₁₂, elastic constant C₁₃, elastic constant C₃₃, elastic constant C₄₄, elastic constant C₆₆: HSE06; in the listed cell's axes, as a mean over any domains of the calculated I4/mmm structure"], "in_general": "The crystal is relaxed in HSE06, with D3 dispersion if its ground state is in HSE06+D3 or has layers, chains or molecules, and strained slightly along each independent direction, in its magnetic order. Each cell's atoms are relaxed on a coarse k-mesh, and r²SCAN's change of stress on a fine one corrects for that, except in magnetic, correlated or nearly gapless insulators. The moduli are Hill's means at 0 K. The DFT code relaxes the crystal and each strained cell's atoms, and gives the stresses. Our own scripts combine them and fit the constants."}, "notes": ["The DFT code strained the relaxed crystal in HSE06. Its stresses aren't corrected for its coarse k-mesh, since we make no such correction for a magnetic insulator."], "structure": {"cell": {"a": 6.343, "c": 9.428}, "sites": [["Cs", "4d", 0, 0.5, 0.25], ["K", "2a", 0, 0, 0], ["Mn", "2b", 0, 0, 0.5], ["F", "4e", 0, 0, 0.2753], ["F", "8h", 0.2919, 0.2919, 0]], "relaxed_in": "HSE06", "starting_structure": "a calculated one from the Materials Project"}, "values": {"bulk_modulus_in_HSE06_in_GPa": 34, "shear_modulus_in_HSE06_in_GPa": 17, "Young's_modulus_in_HSE06_in_GPa": 43}, "notes_on_the_results": {"notes": ["Elastic constants in GPa (atoms relaxed under strains of about 1%, x along a and y in the plane of a and b): C₁₁ = 55.2, C₁₂ = 28.0, C₁₃ = 19.1, C₃₃ = 62.3, C₄₄ = 14.7, C₆₆ = 21.3.", "A polycrystal, by Hill's mean: bulk modulus 33.9 GPa, shear modulus 16.9 GPa, Young's modulus 43.5 GPa, Poisson's ratio 0.29."]}, "run_times": {"this_calculation": ["HSE06 relaxation in a fixed cell for the elastic constants, 5 runs (20 atoms, 18 k-points, spin-polarised): from 27 s (2 steps) to 71 s (4 steps) on 16 vCPUs (AMD EPYC), summing to 4.1 min."]}}